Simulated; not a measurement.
{"formula": "SrV4O10", "space_group": "Cm", "property": "spontaneous polarisation and its reversal", "method": {"name": "r²SCAN+U (U = 1 eV on V), with a search for a non-polar structure from which the Berry phase could be followed, at 0 K", "program": "The DFT code, with our own scripts for that search", "known_error": "The error of these figures isn't known, since our tests against measurement counted no such run."}, "notes": ["The remaining notes are on the crystal's structure and ground state.", "r²SCAN+U can choose the wrong magnetic order, or give one to a crystal that really has none.", "A U can give moments to a compound with one d electron that really has none, as it does the metal SrVO₃, and VO₂, whose ions really pair."], "caution": "Some of these results are doubtful; see the notes after them.", "structure": {"cell": {"a": 11.649, "b": 3.704, "c": 8.92, "beta": 91.67}, "sites": [["Sr", "2a", 0, 0, 0], ["V", "2a", 0.1714, 0, 0.3622], ["V", "2a", 0.3431, 0, 0.6866], ["V", "2a", 0.469, 0, 0.3654], ["V", "2a", 0.6398, 0, 0.6846], ["O", "2a", 0.0046, 0, 0.393], ["O", "2a", 0.1725, 0, 0.6438], ["O", "2a", 0.174, 0, 0.182], ["O", "2a", 0.3207, 0, 0.4213], ["O", "2a", 0.3701, 0, 0.8678], ["O", "2a", 0.46, 0, 0.1795], ["O", "2a", 0.4824, 0, 0.6198], ["O", "2a", 0.6148, 0, 0.8653], ["O", "2a", 0.6404, 0, 0.4143], ["O", "2a", 0.8072, 0, 0.6662]], "relaxed_in": "r²SCAN+U (U = 1 eV on V)", "starting_structure": "a calculated one from the Materials Project"}, "values": {"spontaneous_polarisation_μC_per_cm2": null, "switching_barrier_upper_bound_meV_per_atom": null, "polar_well_depth_upper_bound_meV_per_atom": null, "ideal_switching_field_upper_bound_MV_per_cm": null, "reference_energy_above_the_crystal_meV_per_atom": null, "reference_structure": {"space_group": "C2/m", "cell": {"a": 11.667, "b": 3.653, "c": 9.143, "beta": 102.63}, "sites": [["Sr", "2a", 0, 0, 0], ["V", "4i", 0.2973, 0, 0.6639], ["V", "4i", 0.4095, 0, 0.3351], ["O", "4i", 0.1255, 0, 0.6443], ["O", "4i", 0.2457, 0, 0.3837], ["O", "4i", 0.3582, 0, 0.8435], ["O", "4i", 0.4037, 0, 0.1544], ["O", "4i", 0.4389, 0, 0.5965]]}}, "ground_state": {"method": "r²SCAN+U", "program": "dft", "energy_above_hull_meV_per_atom": 19, "magnetic_order": "ferromagnetic", "kind_of_order_is_decided_in_this_method": false}, "notes_on_the_results": {"notes": ["No polarisation or barrier is given. The reference is a non-polar structure halfway to the reversed crystal, but its moments aren't the crystal's. Each atom is taken straight to a nearby place of its kind in the reversed copy, so routes on which a group turns far, and most on which layers slide, aren't tried.", "Relaxed with its symmetry held, the reference came out 8.0 meV per atom above the crystal. It is given with its own axes, origin and order of sites.", "With a U this crystal's electrons have several states, which weren't searched again in the reference. That could therefore lie lower, so its energy, the well's depth and the field aren't given as values. Where a reference slides back into the crystal, it is relaxed again from a symmetric filling of the orbitals, which can leave it tens of meV per atom too high.", "The remaining notes are on the crystal's structure and ground state.", "The crystal lies 19 meV per atom above another structure of this formula, one from the Materials Project in space group P-1.", "The magnetic order is undecided, since the lowest states are too close to rank with confidence."]}, "run_times": {"this_property": ["r²SCAN+U relaxation, 12 runs (15 atoms, spin-polarised): from 18 s (120 k-points, 2 steps) to 86 s (112 k-points, 15 steps) on 16 vCPUs (AMD EPYC), summing to 11 min.", "r²SCAN+U single point, 3 runs (15 atoms, 200 k-points, spin-polarised): 14 to 37 s each on 16 vCPUs (AMD EPYC), summing to 76 s.", "r²SCAN+U single point with band energies, 3 runs (15 atoms, 200 k-points, spin-polarised): from 44 s (bands at 219 k-points) to 45 s (bands at 30 k-points) on 16 vCPUs (AMD EPYC), summing to 2.2 min.", "Together these used 3.8 vCPU-hours."]}}